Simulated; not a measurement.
{"formula": "Li2HgPdBr6", "space_group": "P1", "property": "relaxed structure and formation energy", "method": {"name": "r²SCAN+rVV10", "program": "dft"}, "notes": ["The values with spin–orbit coupling rest on a further run, with no atom moved. All the others leave it out.", "The hull is built from a list of measured and predicted phases of these elements, in the same method. Most of those were relaxed by a learned potential and then loosely by DFT, which in a few left the potential's cell as it was.", "In our tests the cohesive energies of 22 transition metals missed by 0.4 eV per atom on average, and a compound carries its elements' errors in proportion.", "A label such as Li1 counts that element's sites, in the structure's order.", "Our list of phases has no other structure of this formula, so none was compared.", "In our tests on compounds of Rh, Ir, Pd, Pt or Au with oxygen or a halogen, the gap in r²SCAN+rVV10 was typically 30 to 50% narrower than HSE06's, which may itself be too wide."], "caution": "Some of these results are doubtful; see the notes after them.", "structure": {"cell": {"a": 6.543, "b": 7.152, "c": 6.806, "alpha": 70.81, "beta": 67.91, "gamma": 64.57}, "sites": [["Li", "1a", 0, 0, 0], ["Li", "1a", 0.4136, 0.4998, 0.5743], ["Hg", "1a", 0.2945, 0.0647, 0.3503], ["Pd", "1a", 0.7921, 0.5486, 0.8483], ["Br", "1a", 0.0805, 0.8239, 0.3963], ["Br", "1a", 0.1721, 0.3119, -0.0843], ["Br", "1a", 0.4132, 0.7724, 0.7647], ["Br", "1a", 0.5375, 0.2844, 0.2728], ["Br", "1a", 0.7433, 0.7733, 0.0807], ["Br", "1a", 0.833, 0.2986, 0.648]], "relaxed_in": "r²SCAN+rVV10", "before_relaxation": {"source": "a calculated one from the Alexandria database", "space_group": "P1", "cell": {"a": 6.641, "b": 7.326, "c": 7.633, "alpha": 84.18, "beta": 74.96, "gamma": 64.29}, "sites": [["Li", "1a", 0, 0, 0], ["Li", "1a", 0.3568, 0.4112, 0.7563], ["Hg", "1a", 0.2359, 0.0825, 0.3863], ["Pd", "1a", 0.7221, 0.5612, 0.9036], ["Br", "1a", 0.0428, 0.877, 0.3334], ["Br", "1a", 0.0675, 0.3524, 0.0183], ["Br", "1a", 0.3775, 0.7544, 0.7761], ["Br", "1a", 0.3973, 0.3196, 0.4267], ["Br", "1a", 0.6664, 0.8635, 0.06], ["Br", "1a", 0.7869, 0.2525, 0.7517]]}}, "values": {"formation_energy_eV_per_atom": -0.929, "energy_above_hull_meV_per_atom": 48, "cohesive_energy_eV_per_atom": 2.66, "band_gap_eV": 1.36, "gap_is_direct": false, "least_direct_gap_eV": 1.41, "density_g_per_cm3": 5.09, "volume_Å3_per_atom": 26.12, "magnetic_order": "none", "formation_energy_with_spin_orbit_eV_per_atom": -0.925, "band_gap_with_spin_orbit_eV": 1.32, "least_direct_gap_with_spin_orbit_eV": 1.37, "dimensions_of_bonding": 3, "is_polar": true, "nearest_neighbours_Å": {"Pd–Br": 2.45, "Hg–Br": 2.5, "Li–Br": 2.59}, "neighbours": {"Li1": "6 Br at 2.61 to 3.12 Å [LiBr₆ octahedron, uneven bonds, angles 75 to 101°]", "Li2": "5 Br at 2.59 to 2.72 Å [LiBr₅ square pyramid]", "Hg": "6 Br (2 at 2.50 to 2.53 and 4 at 3.05 to 3.11 Å, the nearest two 174° apart)", "Pd": "6 Br (4 at 2.45 to 2.47 and 2 at 3.19 to 3.43 Å) [PdBr₄ square]", "Br1": "1 Hg at 2.53 Å, 2 Li at 2.72 Å and 1 Pd at 3.43 Å", "Br2, Br3 and Br6": "1 Pd at 2.45 to 2.47 Å, 2 Li at 2.59 to 2.85 Å and 1 Hg at 3.05 to 3.11 Å", "Br4": "1 Hg at 2.50 Å, 2 Li at 2.64 and 3.12 Å and 1 Pd at 3.19 Å", "Br5": "1 Pd at 2.46 Å, 1 Li at 2.61 Å and 1 Hg at 3.09 Å"}, "shortest_distances_of_other_pairs_Å": {"Li–Pd": 3.48, "Li–Hg": 3.66}, "lowest_mixture_of_other_formulas": [{"formula": "LiBr", "space_group": "Fm-3m", "share_of_atoms": 0.4, "formation_energy_eV_per_atom": -1.736, "structure_is_from": "the Materials Project"}, {"formula": "HgBr2", "space_group": "Cmc2_1", "share_of_atoms": 0.3, "formation_energy_eV_per_atom": -0.542, "structure_is_from": "the Materials Project"}, {"formula": "PdBr2", "space_group": "P2_1/c", "share_of_atoms": 0.3, "formation_energy_eV_per_atom": -0.4, "structure_is_by_analogy": true}], "energy_above_that_mixture_meV_per_atom": 48}, "notes_on_the_results": {"notes": ["DFT reaches this structure both by itself and after a learned potential has taken the relaxation's first steps. No distortion of lower symmetry was looked for, except any that an order of spins or orbitals brings, so the crystal may be unstable against one.", "The crystal's relaxation moved far from the starting structure.", "Through its 6 Br, Li1 shares a face with 1 Pd, edges with 3 Hg, and corners with 5 Li (Li–Br–Li 118 to 138°) and 3 Pd. Through its 5 Br, Li2 shares edges with 1 Hg and 2 Pd, and corners with 5 Li (Li–Br–Li 118 to 138°), 3 Hg and 1 Pd. Through its 6 Br, Hg shares edges with 4 Li, and corners with 3 Li and 6 Pd. Through its 6 Br, Pd shares a face with 1 Li, edges with 2 Li, and corners with 4 Li and 6 Hg.", "The formation energy is relative to bcc Li, solid Hg, fcc Pd (ferromagnetic in r²SCAN+rVV10, unlike the real metal; the moments lower that metal by about 10 meV per Pd atom) and solid Br₂.", "No moments survive from a start with parallel spins.", "The band gap is indirect, from Γ to a point near k = (0.18, 0.6, 0.29). The least direct gap lies at the zone-boundary point k = (0, 0.5, 0.5). Here k is in the reciprocal axes of the conventional cell."], "on_the_method": {"known_error": "On compounds with a large volume per atom in our tests, it missed measured formation enthalpies by 0.06 eV per atom and volumes by 1.7% on average. Its competing phases and elements may have used any of our builds. Put on one zero, their energies agreed within 0.13 meV per atom in nine of ten, but about one magnetic run in fifty ended in another state."}}, "run_times": {"relaxation_and_ground_state": ["The learned potential PET-MAD, first guess at the structure, which DFT may not use (10 atoms): 16 s on 4 vCPUs (Intel Xeon).", "r²SCAN+rVV10 single point, 2 runs (10 atoms): 18 s (3×3×3 k-mesh) and 31 s (36 k-points, spin-polarised) on 4 vCPUs (Intel Xeon).", "r²SCAN+rVV10 single point, 2 runs (10 atoms): 12 s (150 k-points) and 19 s (36 k-points, spin-polarised) on 16 vCPUs (Intel Xeon).", "r²SCAN+rVV10 relaxation, 3 runs (10 atoms): from 3 s (3×3×3 k-mesh, 2 steps) to 22 s (3×3×3 k-mesh, 9 steps) on 16 vCPUs, summing to 36 s.", "r²SCAN+rVV10 single point with band energies, 2 runs (10 atoms, 36 k-points): 12 s (bands at 66 k-points) and 13 s (bands at 155 k-points) on 16 vCPUs (Intel Xeon).", "r²SCAN+rVV10 single point with band energies (10 atoms, 36 k-points, bands at 15 k-points): 30 s on 4 vCPUs (Intel Xeon).", "r²SCAN+rVV10+SOC single point with band energies (10 atoms, 3×3×3 k-mesh, bands at 14 k-points): 17 s on 16 vCPUs (Intel Xeon).", "Together these used 35 vCPU-minutes."]}}